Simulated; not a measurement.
{"material": "Fm-3m TiN(100) on Fm-3m NiSi₂(110)", "family": "joints between two conductors", "design": {"substrate": "NiSi2", "film": "TiN", "fit": 1}, "method": "One abrupt interface between two stoichiometric slabs in vacuum, at 0 K, with the film strained to the substrate. Each crystal was relaxed beforehand in r²SCAN+rVV10 in VASP. The learned potential PET-MAD ranked its faces and endings, and with D3 chose the arrangement, and but for a ferromagnet set the film's thinning and inner displacements and each slab's far face, which DFT holds as they are. r²SCAN+rVV10 in our DFT code (PAW, 480 eV, dipole correction) relaxed up to 6 Å on each side of the interface, and the same atoms of each slab alone, for up to three pairs of endings. The values are those of the pair with the highest work of separation less what its two cuts cost in the potential.", "check_against_measurements": {"summary": "The works were compared with published values for 30 pairs. The 6 pairs of solid elements, whose values rest on estimated surface energies, were 0.27 J/m² off (root mean square), but the 24 of a metal on a carbide, nitride or boride, mostly measured as liquid drops and then raised by 28% (the median by which the solid metals' calculated surface energies exceed their liquids' measured surface tensions), were 1.3 J/m² too high on average, and their differences hardly beat predicting none (1.15 against 1.26 J/m²). The work functions of 41 faces, nearly all of elements, were 0.31 eV off, and 0.11 eV too low on average. Works between other compounds, and the distance, are unchecked. About a fifth of the library was added after this comparison: most of its magnets, ordered alloys and semimetals, every crystal of over 24 atoms, and those with Pr, Nd or a noble gas.", "properties": {"work of separation": {"bar": "missed, with an error in a change of 1.18 J/m², against a bar of 0.45 and 1.44 for predicting no change", "least_change_taken_as_resolved": "1.45 J/m²"}, "contact potential": {"bar": "missed, with an error in a change of 0.41 eV, against a bar of 0.30 and 0.82 for predicting no change", "least_change_taken_as_resolved": "0.45 eV"}}}, "warnings": ["Nothing tests whether the two crystals would react, or whether this interface could be grown. Other faces, endings or oxygen contents can give very different values."], "substrate": {"formula": "NiSi2", "space_group": "Fm-3m", "lattice_lengths_A": [5.375, 5.375, 5.375], "face": "(110)", "cells_in_the_ending": 1, "outer_planes_before_relaxing": "NiSi₂, NiSi₂ at 1.9 Å", "bare_work_function_eV": 4.72}, "film": {"formula": "TiN", "space_group": "Fm-3m", "lattice_lengths_A": [4.233, 4.233, 4.233], "face": "(100)", "cells_in_the_ending": 1, "outer_planes_before_relaxing": "TiN, TiN at 2.1 Å", "bare_work_function_eV": 2.9}, "fit": "9 cells of TiN(100) on 4 of NiSi₂(110), with [01-2] along [1-1-1], in 81.7 Å² and 192 atoms; the film is strained by +3.7% and −2.2% in the plane and −0.1% along its normal", "values": {"work_of_separation_J_per_m2": 1.5, "shortest_distance_across_A": 2.72, "contact_potential_eV": -1.83}, "standard_errors": {}, "definitions": {"work_of_separation_J_per_m2": "The energy to part the interface into two relaxed slabs, with the film still strained.", "shortest_distance_across_A": "The shortest distance between an atom of the substrate and one of the film.", "contact_potential_eV": "The film's work function less the substrate's, on the bare faces that join."}, "search": ["the learned potential PET-MAD, with D3's dispersion, relaxed 32 placings, and has a work of separation of 1.49 J/m² for this one", "NiSi₂ ends, before relaxing and in one cell of its face, in NiSi₂, NiSi₂ at 1.9 Å", "TiN ends, before relaxing and in one cell of its face, in TiN, TiN at 2.1 Å"], "other_endings": [], "bonding": "shortest distance across 2.72 Å (Ti–Ni, the film's atom first); contacts within 1.17 times their covalent radii and 0.7 Å of both atoms' shortest: Ti–Ni 7.3 per nm² at 2.72–3.27 Å, Ti–Si 9.8 per nm² at 2.73–2.93 Å", "structure": {"cell_A": [[7.601, 5.375, 0.0], [-7.601, 5.375, 0.0], [0.0, 0.0, 38.4]], "symbols": "Ni Si Si Ni Si Si Ni Si Si Ni Si Si Ni Si Si Ni Si Si Ni Si Si Ni Si Si Ni Si Si Ni Si Si Ni Si Si Ni Si Si Ni Si Si Ni Si Si Ni Si Si Ni Si Si Ni Si Si Ni Si Si Ni Si Si Ni Si Si Ni Si Si Ni Si Si Ni Si Si Ni Si Si Ni Si Si Ni Si Si Ni Si Si Ni Si Si Ti N Ti N Ti N Ti N Ti N Ti N Ti N Ti N Ti N Ti N Ti N Ti N Ti N Ti N Ti N Ti N Ti N Ti N Ti N Ti N Ti N Ti N Ti N Ti N Ti N Ti N Ti N Ti N Ti N Ti N Ti N Ti N Ti N Ti N Ti N Ti N Ti N Ti N Ti N Ti N Ti N Ti N Ti N Ti N Ti N Ti N Ti N Ti N Ti N Ti N Ti N Ti N Ti N Ti N", "substrate_atoms": 84, "positions_from_the_learned_potential_A": [[-3.8, 5.38, 7.01], [-1.9, 6.8, 6.9], [-1.9, 9.33, 6.9], [-1.9, 8.06, 8.95], [3.8, 4.03, 8.8], [-3.8, 6.73, 8.8], [-3.8, 5.38, 10.74], [-1.9, 6.7, 10.75], [5.7, 4.05, 10.75], [-1.9, 8.06, 12.63], [3.8, 4.03, 12.63], [-3.8, 6.72, 12.63], [-3.8, 5.37, 14.5], [-1.9, 6.7, 14.51], [5.7, 4.04, 14.52], [-1.9, 8.06, 16.34], [3.8, 4.01, 16.44], [-3.79, 6.74, 16.41], [-3.77, 5.39, 18.16], [-1.89, 6.75, 18.36], [-1.91, 9.37, 18.36], [0.0, 0.0, 7.01], [1.9, 1.43, 6.9], [1.9, 3.95, 6.9], [1.9, 2.69, 8.95], [0.0, 4.03, 8.8], [0.0, 1.35, 8.8], [-0.0, 0.0, 10.74], [-5.7, 6.7, 10.75], [1.9, 4.05, 10.75], [1.9, 2.69, 12.63], [0.0, 4.03, 12.63], [-0.0, 1.34, 12.63], [0.0, 0.0, 14.5], [-5.7, 6.7, 14.51], [1.9, 4.04, 14.51], [1.9, 2.69, 16.34], [0.0, 4.03, 16.45], [0.01, 1.35, 16.42], [-0.03, 10.72, 18.16], [-5.71, 6.69, 18.3], [1.9, 3.96, 18.35], [0.0, 5.38, 7.01], [1.9, 6.8, 6.9], [1.9, 9.33, 6.9], [1.9, 8.06, 8.95], [0.0, 9.4, 8.8], [0.0, 6.73, 8.8], [-0.0, 5.38, 10.74], [1.9, 6.7, 10.75], [-5.7, 4.05, 10.75], [1.9, 8.06, 12.63], [-0.0, 9.41, 12.63], [0.0, 6.72, 12.63], [-0.0, 5.37, 14.51], [1.9, 6.7, 14.51], [-5.7, 4.04, 14.51], [1.89, 8.05, 16.34], [-0.01, 9.37, 16.41], [0.0, 6.73, 16.44], [0.04, 5.39, 18.23], [1.9, 6.78, 18.35], [-5.69, 4.05, 18.3], [3.8, 5.38, 7.01], [-1.9, 1.43, 6.9], [-1.9, 3.95, 6.9], [-1.9, 2.69, 8.95], [-3.8, 4.03, 8.8], [3.8, 6.73, 8.8], [3.8, 5.38, 10.74], [5.7, 6.7, 10.75], [-1.9, 4.05, 10.75], [-1.9, 2.69, 12.63], [-3.8, 4.03, 12.63], [3.8, 6.72, 12.63], [3.8, 5.38, 14.51], [5.7, 6.71, 14.52], [-1.9, 4.04, 14.52], [-1.9, 2.68, 16.36], [-3.81, 4.01, 16.42], [3.8, 6.71, 16.45], [3.76, 5.34, 18.23], [5.67, 6.7, 18.29], [-1.87, 4.04, 18.29], [0.22, 8.35, 31.33], [2.33, 8.65, 31.5], [2.33, 8.65, 29.34], [0.22, 8.35, 29.35], [0.22, 8.35, 27.26], [2.33, 8.65, 27.23], [2.33, 8.65, 25.13], [0.22, 8.35, 25.15], [0.21, 8.35, 23.03], [2.32, 8.64, 23.01], [2.32, 8.61, 20.89], [0.2, 8.34, 20.97], [-1.47, 5.96, 31.33], [0.64, 6.26, 31.5], [0.64, 6.26, 29.34], [-1.47, 5.96, 29.35], [-1.47, 5.96, 27.26], [0.64, 6.26, 27.23], [0.64, 6.26, 25.13], [-1.47, 5.96, 25.16], [-1.48, 5.97, 23.04], [0.64, 6.26, 23.01], [0.61, 6.27, 20.93], [-1.49, 5.95, 21.01], [-3.16, 3.57, 31.33], [-1.05, 3.87, 31.5], [-1.05, 3.87, 29.34], [-3.16, 3.57, 29.35], [-3.16, 3.57, 27.26], [-1.05, 3.87, 27.23], [-1.05, 3.87, 25.13], [-3.16, 3.57, 25.15], [-3.17, 3.57, 23.03], [-1.06, 3.87, 23.01], [-1.03, 3.87, 20.92], [-3.19, 3.54, 20.98], [5.29, 4.77, 31.33], [-0.2, 10.44, 31.5], [-0.2, 10.44, 29.34], [5.29, 4.77, 29.35], [5.28, 4.77, 27.26], [-0.2, 10.44, 27.23], [-0.2, 10.44, 25.13], [5.29, 4.77, 25.16], [5.29, 4.76, 23.05], [-0.2, 10.44, 23.0], [-0.19, 10.43, 20.89], [5.3, 4.78, 21.01], [-4.0, 7.75, 31.33], [-1.89, 8.05, 31.5], [-1.89, 8.05, 29.34], [-4.0, 7.75, 29.35], [-4.01, 7.76, 27.26], [-1.89, 8.05, 27.23], [-1.9, 8.05, 25.13], [-4.0, 7.75, 25.15], [-4.0, 7.75, 23.03], [-1.89, 8.05, 23.01], [-1.89, 8.05, 20.89], [-3.99, 7.76, 20.97], [-5.69, 5.36, 31.33], [-3.58, 5.66, 31.5], [-3.58, 5.66, 29.34], [-5.69, 5.36, 29.35], [-5.69, 5.37, 27.26], [-3.58, 5.66, 27.23], [-3.59, 5.66, 25.13], [-5.69, 5.36, 25.15], [-5.7, 5.36, 23.03], [-3.59, 5.66, 23.0], [-3.6, 5.68, 20.89], [-5.7, 5.37, 21.01], [2.75, 6.56, 31.33], [4.87, 6.86, 31.5], [4.86, 6.86, 29.34], [2.75, 6.56, 29.35], [2.75, 6.56, 27.26], [4.86, 6.86, 27.23], [4.86, 6.86, 25.13], [2.75, 6.56, 25.15], [2.75, 6.56, 23.04], [4.87, 6.86, 23.01], [4.84, 6.86, 20.93], [2.75, 6.55, 20.99], [1.06, 4.17, 31.33], [3.18, 4.47, 31.5], [3.17, 4.47, 29.34], [1.06, 4.17, 29.35], [1.06, 4.17, 27.26], [3.18, 4.47, 27.23], [3.17, 4.47, 25.13], [1.06, 4.17, 25.15], [1.06, 4.17, 23.04], [3.18, 4.47, 23.01], [3.2, 4.46, 20.92], [1.06, 4.18, 20.99], [-0.63, 1.78, 31.33], [1.49, 2.08, 31.5], [1.48, 2.08, 29.34], [-0.63, 1.78, 29.35], [-0.63, 1.78, 27.26], [1.49, 2.08, 27.23], [1.48, 2.08, 25.13], [-0.63, 1.78, 25.15], [-0.62, 1.78, 23.03], [1.49, 2.08, 23.01], [1.49, 2.11, 20.9], [-0.6, 1.81, 20.98]], "relaxed_positions_A": [[-3.8, 5.38, 7.01], [-1.9, 6.8, 6.9], [-1.9, 9.33, 6.9], [-1.9, 8.06, 8.95], [3.8, 4.03, 8.8], [-3.8, 6.73, 8.8], [-3.8, 5.38, 10.74], [-1.9, 6.7, 10.75], [5.7, 4.05, 10.75], [-1.9, 8.06, 12.63], [3.8, 4.03, 12.63], [-3.8, 6.72, 12.63], [-3.8, 5.37, 14.49], [-1.9, 6.72, 14.52], [5.7, 4.03, 14.52], [-1.9, 8.06, 16.36], [3.8, 4.03, 16.45], [-3.79, 6.72, 16.42], [-3.78, 5.4, 18.21], [-1.91, 6.77, 18.39], [-1.89, 9.35, 18.39], [0.0, 0.0, 7.01], [1.9, 1.43, 6.9], [1.9, 3.95, 6.9], [1.9, 2.69, 8.95], [0.0, 4.03, 8.8], [0.0, 1.35, 8.8], [-0.0, 0.0, 10.74], [-5.7, 6.7, 10.75], [1.9, 4.05, 10.75], [1.9, 2.69, 12.63], [0.0, 4.03, 12.63], [0.0, 1.34, 12.63], [0.0, 0.0, 14.49], [-5.7, 6.71, 14.52], [1.9, 4.03, 14.53], [1.9, 2.68, 16.36], [0.0, 4.05, 16.47], [0.01, 1.33, 16.44], [-0.01, 10.72, 18.21], [-5.71, 6.72, 18.35], [1.92, 3.96, 18.38], [0.0, 5.38, 7.01], [1.9, 6.8, 6.9], [1.9, 9.33, 6.9], [1.9, 8.06, 8.95], [0.0, 9.4, 8.8], [0.0, 6.73, 8.8], [-0.0, 5.38, 10.74], [1.9, 6.7, 10.75], [-5.7, 4.05, 10.75], [1.9, 8.06, 12.63], [0.0, 9.41, 12.63], [0.0, 6.72, 12.63], [-0.0, 5.37, 14.51], [1.9, 6.71, 14.53], [-5.7, 4.04, 14.52], [1.9, 8.06, 16.36], [-0.01, 9.4, 16.42], [0.01, 6.72, 16.45], [0.03, 5.4, 18.27], [1.89, 6.79, 18.38], [-5.68, 4.03, 18.35], [3.8, 5.38, 7.01], [-1.9, 1.43, 6.9], [-1.9, 3.95, 6.9], [-1.9, 2.69, 8.95], [-3.8, 4.03, 8.8], [3.8, 6.73, 8.8], [3.8, 5.38, 10.74], [5.7, 6.7, 10.75], [-1.9, 4.05, 10.75], [-1.9, 2.69, 12.63], [-3.8, 4.03, 12.63], [3.8, 6.72, 12.63], [3.8, 5.38, 14.51], [5.7, 6.72, 14.54], [-1.9, 4.03, 14.54], [-1.9, 2.69, 16.4], [-3.8, 4.04, 16.44], [3.8, 6.7, 16.48], [3.77, 5.34, 18.27], [5.68, 6.69, 18.35], [-1.88, 4.05, 18.35], [0.22, 8.35, 31.36], [2.33, 8.65, 31.53], [2.33, 8.65, 29.37], [0.22, 8.35, 29.39], [0.21, 8.35, 27.29], [2.33, 8.65, 27.27], [2.33, 8.65, 25.16], [0.22, 8.35, 25.19], [0.2, 8.36, 23.07], [2.32, 8.65, 23.04], [2.32, 8.64, 20.94], [0.2, 8.34, 20.99], [-1.47, 5.96, 31.36], [0.64, 6.26, 31.53], [0.64, 6.26, 29.37], [-1.47, 5.96, 29.39], [-1.47, 5.96, 27.29], [0.64, 6.26, 27.27], [0.64, 6.26, 25.15], [-1.48, 5.96, 25.19], [-1.48, 5.97, 23.05], [0.63, 6.26, 23.03], [0.62, 6.29, 20.97], [-1.48, 5.94, 21.03], [-3.16, 3.57, 31.36], [-1.05, 3.87, 31.53], [-1.05, 3.87, 29.37], [-3.16, 3.57, 29.39], [-3.16, 3.57, 27.29], [-1.05, 3.87, 27.27], [-1.05, 3.87, 25.16], [-3.16, 3.57, 25.19], [-3.17, 3.58, 23.05], [-1.06, 3.87, 23.04], [-1.03, 3.88, 20.96], [-3.19, 3.55, 21.02], [5.28, 4.77, 31.36], [-0.2, 10.44, 31.53], [-0.21, 10.44, 29.37], [5.28, 4.77, 29.39], [5.28, 4.77, 27.29], [-0.21, 10.44, 27.27], [-0.21, 10.45, 25.16], [5.29, 4.77, 25.19], [5.29, 4.76, 23.05], [-0.2, 10.44, 23.02], [-0.19, 10.42, 20.91], [5.29, 4.8, 21.03], [-4.01, 7.75, 31.36], [-1.89, 8.05, 31.53], [-1.9, 8.05, 29.37], [-4.01, 7.75, 29.39], [-4.01, 7.75, 27.29], [-1.89, 8.05, 27.27], [-1.9, 8.05, 25.16], [-4.01, 7.75, 25.19], [-4.0, 7.75, 23.07], [-1.9, 8.05, 23.04], [-1.9, 8.05, 20.91], [-4.0, 7.76, 20.99], [-5.69, 5.36, 31.36], [-3.58, 5.66, 31.53], [-3.59, 5.66, 29.37], [-5.69, 5.36, 29.39], [-5.7, 5.37, 27.29], [-3.58, 5.66, 27.27], [-3.59, 5.66, 25.16], [-5.7, 5.36, 25.19], [-5.7, 5.36, 23.05], [-3.59, 5.66, 23.02], [-3.61, 5.69, 20.9], [-5.7, 5.37, 21.04], [2.75, 6.56, 31.36], [4.86, 6.86, 31.53], [4.86, 6.86, 29.37], [2.75, 6.56, 29.39], [2.75, 6.56, 27.29], [4.86, 6.86, 27.27], [4.86, 6.86, 25.15], [2.75, 6.56, 25.19], [2.75, 6.56, 23.06], [4.87, 6.86, 23.04], [4.84, 6.85, 20.96], [2.76, 6.55, 21.01], [1.06, 4.17, 31.36], [3.17, 4.47, 31.53], [3.17, 4.47, 29.37], [1.06, 4.17, 29.39], [1.06, 4.17, 27.29], [3.17, 4.47, 27.27], [3.17, 4.47, 25.15], [1.06, 4.17, 25.19], [1.06, 4.17, 23.06], [3.17, 4.47, 23.03], [3.19, 4.45, 20.97], [1.04, 4.18, 21.01], [-0.63, 1.78, 31.36], [1.48, 2.08, 31.53], [1.48, 2.08, 29.37], [-0.63, 1.78, 29.39], [-0.63, 1.78, 27.29], [1.48, 2.08, 27.27], [1.48, 2.08, 25.16], [-0.63, 1.78, 25.19], [-0.63, 1.78, 23.05], [1.49, 2.08, 23.04], [1.49, 2.09, 20.94], [-0.6, 1.81, 21.02]], "largest_force_eV_per_A": 0.02}, "run_times": ["structure search with the learned potential PET-MAD and D3 (192 atoms): 286 s on 16 vCPUs (AMD EPYC).", "r²SCAN+rVV10 relaxation of a slab in our DFT code, 3 runs (84 to 192 atoms): 38 to 226 s each on 16 vCPUs (AMD EPYC).", "r²SCAN+rVV10 single point of a slab in our DFT code, 3 runs (84 to 192 atoms): 254 to 298 s each on 16 vCPUs (AMD EPYC, Intel Xeon)."]}